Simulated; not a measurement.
{"formula": "ZrGeTe4", "space_group": "Cmc2_1", "property": "an insulator's gap by self-consistent GW, the same whatever the starting functional", "method": {"name": "QSGW, starting from the crystal as relaxed in r²SCAN+rVV10", "program": "VASP 6.6.1; our DFT code", "as_run": ["QSGW, by VASP on top of our DFT code's G₀W₀, on the structure that r²SCAN+rVV10 relaxed in our DFT code, without spin–orbit coupling or phonons. Starting from HSE06, the levels and orbitals are iterated in both G and the screening."], "by_quantity": ["band gap, least direct gap: QSGW"], "in_general": "Quasiparticle self-consistent GW iterates the levels and orbitals until they reproduce themselves, so it doesn't depend on the starting functional. Its screening lacks the attraction between electrons and holes and is too weak, so its gaps were 0.55 eV wider than measured ones on average over 154 crystals (Großmann and colleagues, 2025). Spin–orbit coupling and phonons, which both narrow gaps, are left out. Our DFT code calculates the first step and VASP the further cycles. Our own scripts extrapolate the first step in plane waves and k-points, add the cycles' change, corrected for their coarse mesh, and interpolate onto denser bands."}, "notes": ["QSGW, by VASP on top of our DFT code's G₀W₀, on the structure that r²SCAN+rVV10 relaxed in our DFT code, without spin–orbit coupling or phonons. Starting from HSE06, the levels and orbitals are iterated in both G and the screening."], "values": {"band_gap_by_QSGW_in_eV": 0.89, "least_direct_gap_by_QSGW_in_eV": 1.0}, "structure": {"cell": {"a": 4.007, "b": 16.194, "c": 11.078}, "sites": [["Zr", "4a", 0, 0.1529, 0], ["Ge", "4a", 0, 0.2716, 0.1911], ["Te", "4a", 0, 0.1208, 0.7264], ["Te", "4a", 0, 0.2217, 0.4233], ["Te", "4a", 0, 0.3994, 0.6859], ["Te", "4a", 0, 0.4815, 0.4698]], "relaxed_in": "r²SCAN+rVV10", "starting_structure": "a measured one from the Crystallography Open Database"}, "notes_on_the_results": {"notes": ["Band gap by QSGW: 0.89 eV, indirect, from the zone-boundary point k = (0, 1, 0) to the zone-boundary point k = (0, 0, 0.5). The least direct gap is 1.00 eV, at the zone-boundary point k = (0, 1, 0). Here k is in the reciprocal axes of the conventional cell.", "Between the two edge states HSE06 gives a gap of 0.74 eV, one step of GW from it gives 0.88 and QSGW gives 0.89.", "Spin–orbit coupling narrows r²SCAN's gap by 0.10 eV, which isn't included."], "on_the_method": {"caveats": ["The numerical error is about ±0.23 eV, its largest part from the wide broadening with which the cycles were run."], "uncertainty_of_the_calculation": {"band gap": "0.23 eV"}}}, "run_times": {"this_calculation": ["Our DFT code, G₀W₀@HSE06 quasiparticle energies with their ground state, 4 runs (12 atoms): from 77 s (3 k-points, 968 bands, 105 eV screening cutoff) to 2.7 min (20 k-points, 906 bands, 100 eV screening cutoff) on 16 vCPUs, summing to 7.8 min.", "Our DFT code, G₀W₀@HSE06 quasiparticle energies with their ground state (12 atoms, 3 k-points, 906 bands, 100 eV screening cutoff): 90 s on 4 vCPUs (Intel Xeon).", "Our DFT code, G₀W₀@HSE06 quasiparticle energies with their ground state (12 atoms, 3 k-points, 3,512 bands, 260 eV screening cutoff): 4.6 min on 60 vCPUs (AMD EPYC).", "Our DFT code, r²SCAN+rVV10 single point with band energies, 2 runs (12 atoms, 81 k-points): 16 s (bands at 1 k-point) and 18 s (bands at 10 k-points) on 4 vCPUs (AMD EPYC).", "Our DFT code, r²SCAN single point, 2 runs (12 atoms): 9 s (24 k-points) and 18 s (120 k-points) on 4 vCPUs (AMD EPYC).", "Our DFT code, r²SCAN single point with band energies (12 atoms, 81 k-points, bands at 100 k-points): 24 s on 16 vCPUs (AMD EPYC).", "Our DFT code, r²SCAN single point with band energies, 2 runs (12 atoms, 81 k-points): 25 s (bands at 2 k-points) and 30 s (bands at 18 k-points) on 4 vCPUs.", "Our DFT code, r²SCAN+SOC single point with band energies (12 atoms, 81 k-points, with a search for the band edges over many further k-points): 33 s on 16 vCPUs (AMD EPYC)."]}}